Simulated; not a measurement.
{"formula": "C13H13NOS", "space_group": "Pc", "property": "effective masses", "method": {"name": "r²SCAN+rVV10 without spin–orbit coupling or phonons, as the bare bands' conductivity masses, averaged over each edge's carriers at 300 K", "program": "The DFT code and BoltzTraP2 26.3.1"}, "notes": ["A carrier's mass is the harmonic mean over directions.", "The distance to the next band is the least at one k-point, among the states within 0.1 eV of the edge.", "A density-of-states mass gives the effective density of states at 300 K, and can lie under the conductivity mass where a band isn't parabolic.", "Values are capped at 50 mₑ. A heavier mass is only rough, and the interpolation's noise can make it far too light.", "Coordinates of k are in the reciprocal axes of the conventional cell.", "The remaining notes are on the crystal's structure and ground state.", "In a crystal of molecules, the gap in r²SCAN+rVV10 was typically 35 to 45% narrower than by G₀W₀ in our tests."], "caution": "Some of these results are doubtful; see the notes after them.", "structure": {"cell": {"a": 13.699, "b": 5.107, "c": 8.086, "beta": 106.77}, "sites": [["C", "2a", 0, 0.0333, 0], ["C", "2a", 0.0103, 0.4164, 0.8349], ["C", "2a", 0.0579, 0.199, 0.9288], ["C", "2a", 0.1691, 0.1502, 0.9573], ["C", "2a", 0.3669, 0.2925, 0.1467], ["C", "2a", 0.4144, 0.4672, 0.0619], ["C", "2a", 0.423, 0.0833, 0.238], ["C", "2a", 0.516, 0.4359, 0.0685], ["C", "2a", 0.5247, 0.0518, 0.2455], ["C", "2a", 0.5723, 0.2286, 0.1619], ["C", "2a", 0.8511, 0.2987, 0.8846], ["C", "2a", 0.8972, 0.0805, 0.9784], ["C", "2a", 0.9077, 0.4655, 0.8116], ["H", "2a", 0.0354, 0.1373, 0.5723], ["H", "2a", 0.054, 0.4502, 0.2791], ["H", "2a", 0.1887, 0.0557, 0.4848], ["H", "2a", 0.1941, 0.213, 0.847], ["H", "2a", 0.3714, 0.3689, 0.4923], ["H", "2a", 0.3871, 0.0551, 0.8041], ["H", "2a", 0.552, 0.4249, 0.5028], ["H", "2a", 0.5676, 0.1124, 0.815], ["H", "2a", 0.6964, 0.2529, 0.0702], ["H", "2a", 0.7062, 0.0312, 0.2268], ["H", "2a", 0.7288, 0.5134, 0.8044], ["H", "2a", 0.8533, 0.0514, 0.5347], ["H", "2a", 0.8725, 0.3642, 0.2392], ["O", "2a", 0.7498, 0.3431, 0.866], ["N", "2a", 0.6773, 0.2082, 0.1798], ["S", "2a", 0.239, 0.3467, 0.145]], "relaxed_in": "r²SCAN+rVV10", "starting_structure": "a measured one from the Crystallography Open Database"}, "values": {"electron_mass_mₑ": 1.9, "electron_masses_by_direction_mₑ": {"along b": 0.81, "along c": 2.8, "normal to the bc plane": "over 50"}, "electron_density_of_states_mass_mₑ": 2.6, "effective_density_of_conduction_states_at_300_K_per_cm3": 1.1e+20, "conduction_bottom_at": "Γ", "distance_to_the_next_conduction_band_eV": 0.12, "hole_mass_mₑ": 8.3, "hole_masses_by_direction_mₑ": {"along c": 5.0, "along b": 6.4, "normal to the bc plane": "over 50"}, "hole_density_of_states_mass_mₑ": 6.8, "effective_density_of_valence_states_at_300_K_per_cm3": 4.4e+20, "valence_top_at": "zone-boundary point k = (0, 0.5, 0)", "distance_to_the_next_valence_band_eV": 0.0}, "ground_state": {"method": "r²SCAN+rVV10", "program": "dft", "energy_above_hull_meV_per_atom": 157, "magnetic_order": "none"}, "notes_on_the_results": {"notes": ["Electrons, whose edge lies at Γ: 0.81 mₑ along b, 2.84 along c and 72 normal to the bc plane, with a harmonic mean of 1.87. Their density-of-states mass, with all bands and valleys, is 2.61 mₑ. At the edge's own wavevector, the next band lies 0.24 eV higher. Among the states within 0.1 eV of the edge, that vertical distance falls to about 0.12 eV.", "Holes, whose edge lies at the zone-boundary point k = (0, 0.5, 0): 4.95 mₑ along c, 6.37 along b and 250 normal to the bc plane, with a harmonic mean of 8.27. Their density-of-states mass, with all bands and valleys, is 6.78 mₑ. At the edge's own wavevector, the next band lies 0.24 eV lower. Among the states within 0.1 eV of the edge, that vertical distance falls to zero."], "on_the_method": {"known_error": "We have no test on crystals of molecules or on bands as narrow as its holes', whose masses depend strongly on the functional, and whose real carriers often hop as small polarons."}}, "run_times": {"this_property": ["r²SCAN+rVV10 single point with band energies, 5 runs (58 atoms, 18 k-points): from 24 s (bands at 33 k-points) to 3.3 min (bands at 320 k-points) on 16 vCPUs (Intel Xeon), summing to 10 min.", "BoltzTraP2, band interpolation and Boltzmann transport (58 atoms, 8 bands, 448 irreducible k-points): 4 s on 4 vCPUs (Intel Xeon).", "Together these used 2.7 vCPU-hours."]}}